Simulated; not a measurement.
{"formula": "CuGaSnSe4", "space_group": "I-4", "property": "Seebeck coefficient against doping and temperature", "of": {"carriers": "holes"}, "method": {"name": "Boltzmann equation at a constant relaxation time, on HSE06's bands with spin–orbit coupling, as our own script fitted them to its levels and r²SCAN's", "program": "The DFT code and BoltzTraP2 26.3.1", "known_error": "In our tests on 16 doped crystals with gaps under 1 eV in r²SCAN, it missed 66 measured coefficients by 20 μV/K in the median, and nine in ten by under 70."}, "notes": ["BoltzTraP2 interpolated the bands from 266 k-points that symmetry leaves distinct, and misses further points near the edges by about 2 meV.", "Each mass is that of one parabolic band with as many holes and the same conductivity or Seebeck coefficient.", "The values without an axis are for grains of all orientations side by side.", "While one sign of carrier conducts, the coefficient depends on how the relaxation time changes with energy, and not on its length. The second set of values has scattering in proportion to the density of states, which in doped crystals missed measurements by more, nearly always falling short, and sometimes had the wrong sign.", "Doping only moves the Fermi level in the static crystal's bands, which is crude at 10²¹ per cm³. Phonon drag and polarons are left out, and whether the crystal can be so doped or so heated isn't calculated.", "The remaining notes are on the crystal's structure and ground state.", "r²SCAN+rVV10 puts Cu's and Ag's filled d levels too high, so such a compound's gap is typically 0.6 to 1.1 eV too narrow, and can close."], "caution": "Some of these results are doubtful; see the notes after them.", "structure": {"cell": {"a": 5.562, "c": 11.108}, "sites": [["Cu", "2a", 0, 0, 0], ["Ga", "2b", 0, 0, 0.5], ["Sn", "2c", 0, 0.5, 0.25], ["Se", "8g", 0.2249, 0.2737, 0.8746]], "relaxed_in": "r²SCAN+rVV10", "starting_structure": "a calculated one from the Materials Project"}, "values": {"net_doping_per_cm3": [1e+18, 1e+19, 1e+20, 1e+21], "seebeck_coefficient_microvolt_per_K": {"300 K": [513, 318, 152, 58], "600 K": [636, 438, 252, 109], "900 K": [706, 509, 316, 149]}, "seebeck_coefficient_with_scattering_by_density_of_states_microvolt_per_K": {"300 K": [428, 238, 87, 23], "600 K": [545, 349, 169, 49], "900 K": [599, 416, 226, 76]}, "seebeck_coefficient_by_axis_microvolt_per_K": {"a": {"300 K": [514, 319, 151, 58], "600 K": [635, 438, 251, 110], "900 K": [707, 510, 317, 150]}, "c": {"300 K": [511, 318, 154, 57], "600 K": [636, 439, 252, 108], "900 K": [706, 509, 315, 148]}}, "conductivity_over_relaxation_time_1e18_per_ohm_m_s": {"300 K": [0.037, 0.37, 3.4, 31], "600 K": [0.034, 0.34, 3.3, 30], "900 K": [0.031, 0.31, 3.1, 29]}, "conductivity_over_relaxation_time_by_axis_1e18_per_ohm_m_s": {"a": {"300 K": [0.037, 0.37, 3.5, 31], "600 K": [0.034, 0.34, 3.3, 31], "900 K": [0.031, 0.31, 3.1, 29]}, "c": {"300 K": [0.037, 0.36, 3.4, 32], "600 K": [0.033, 0.33, 3.3, 30], "900 K": [0.031, 0.31, 3.1, 28]}}, "undoped_seebeck_coefficient_microvolt_per_K": {"900 K": -403}, "undoped_seebeck_coefficient_with_scattering_by_density_of_states_microvolt_per_K": {"900 K": -719}, "undoped_seebeck_coefficient_by_axis_microvolt_per_K": {"a": {"900 K": -458}, "c": {"900 K": -237}}, "undoped_conductivity_over_relaxation_time_1e18_per_ohm_m_s": {"900 K": 0.0015}, "undoped_conductivity_over_relaxation_time_by_axis_1e18_per_ohm_m_s": {"a": {"900 K": 0.0017}, "c": {"900 K": 0.0012}}, "undoped_carriers_of_each_sign_per_cm3": {"900 K": 1.1e+16}, "fermi_level_below_the_valence_band_top_eV": {"300 K": [-0.08, -0.02, 0.06, 0.24], "600 K": [-0.23, -0.11, 0.02, 0.22], "900 K": [-0.41, -0.24, -0.05, 0.19]}, "conductivity_mass_in_electron_masses": {"300 K": [0.76, 0.77, 0.82, 0.9], "600 K": [0.84, 0.84, 0.86, 0.92], "900 K": [0.9, 0.9, 0.91, 0.98]}, "seebeck_mass_in_electron_masses": {"300 K": [1.2, 1.2, 1.3, 2.0], "600 K": [1.5, 1.5, 1.6, 2.0], "900 K": [1.7, 1.8, 1.8, 2.0]}, "highest_power_factor_over_relaxation_time_1e10_W_per_m_K2_s": {"300 K": 10, "600 K": 36, "900 K": 64}, "doping_at_that_power_factor_per_cm3": {"300 K": 8e+20, "600 K": 1e+21, "900 K": 1e+21}, "seebeck_coefficient_at_that_power_factor_microvolt_per_K": {"300 K": 63, "600 K": 109, "900 K": 149}, "with_a_coefficient_of_at_least_100_microvolt_per_K": {"highest_power_factor_over_relaxation_time_1e10_W_per_m_K2_s": {"300 K": 9.6}, "doping_at_that_power_factor_per_cm3": {"300 K": 3e+20}, "seebeck_coefficient_at_that_power_factor_microvolt_per_K": {"300 K": 100}}, "gap_of_these_bands_eV": 1.31}, "ground_state": {"method": "r²SCAN+rVV10", "program": "dft", "energy_above_hull_meV_per_atom": 12, "magnetic_order": "none"}, "notes_on_the_results": {"notes": ["The bands are r²SCAN's, corrected by a fit to HSE06's own levels at 36 k-points. Near the edges the fit misses a point that is left out of it by about 5 meV, on average.", "The bands have a gap of 1.31 eV, against a gap of 0.73 eV in r²SCAN with spin–orbit coupling.", "Within 0.3 eV of their top, the valence bands have maxima at Γ (one valley) and at Γ (one valley, 0.02 eV lower).", "At 900 K and light doping, the undoped crystal's own electrons and holes shrink the second set's values, which then hang on the gap.", "The undoped values hang on the gap, and the coefficient above all on the assumption that electrons and holes have the same relaxation time. At 900 K they hold only for a perfect crystal, since a real one's defects can outnumber so few carriers. At 300 and 600 K the gap is too wide for the sums to give them.", "The highest power factor is sought among the dopings of 10¹⁷ to 10²¹ per cm³ that give the coefficient the carriers' own sign, and leave the Fermi level within 0.5 eV of the gap. At 600 and 900 K it is still rising at one of those limits. At 300 K its coefficient is under 100 μV/K in size, so the carriers' own conduction of heat would leave a poor thermoelectric."]}, "run_times": {"this_property": ["r²SCAN single point, 2 runs (7 atoms): 9 s (4×4×4 k-mesh) and 17 s (245 k-points) on 4 vCPUs (AMD EPYC).", "r²SCAN single point with band energies, 2 runs (7 atoms, 128 k-points): 12 s (bands at 3 k-points) and 30 s (bands at 126 k-points) on 4 vCPUs (AMD EPYC).", "r²SCAN+SOC single point with band energies, 7 runs (7 atoms, 128 k-points): from 6 s (bands at 6 k-points) to 49 s (bands at 116 k-points) on 16 vCPUs, summing to 2.9 min.", "Gaussian-process model of a hybrid's correction to the bands, 3 runs: 1 to 2 s each on 4 vCPUs (AMD EPYC), summing to 4 s.", "HSE06+SOC single point with band energies, 2 runs (7 atoms, 3×3×3 k-mesh, light settings): 61 s (bands at 12 k-points) and 90 s (bands at 18 k-points) on 16 vCPUs (Intel Xeon).", "BoltzTraP2, band interpolation and Boltzmann transport (7 atoms, 10 bands, 266 irreducible k-points): 20 s on 4 vCPUs (AMD EPYC).", "BoltzTraP2, band interpolation and search for valleys (7 atoms, 10 bands, 266 irreducible k-points): 17 s on 4 vCPUs (AMD EPYC).", "Together these used 93 vCPU-minutes."]}}